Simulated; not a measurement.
{"formula": "La4As3", "space_group": "R-3m", "property": "electric field gradients and quadrupole couplings", "method": {"name": "r²SCAN+rVV10", "program": "dft", "known_error": "These runs use the DFT code's usual PAW data, as the ground state did."}, "notes": ["The gradients are for atoms at rest. Vzz is the tensor's principal value of largest size. A coupling is the size of eQVzz/h, for the isotope's tabulated quadrupole moment Q (Stone, IAEA, INDC(NDS)-0833, 2021). A site's number counts its element's sites in the structure's order.", "The gradients are those of the magnetic state, whose order, uneven filling of the orbitals or slight distortion can give a site a gradient or an asymmetry that the structure's symmetry forbids. Where it makes a site's atoms differ, the largest is given. An NQR line leaves out the hyperfine field of that order, which would split it."], "caution": "Some of these results are doubtful; see the notes after them.", "values": {"sites": {"La1": {"Vzz_1e21_V_per_m2": 1.45, "asymmetry": 0.25, "isotope": "139La", "quadrupole_coupling_size_MHz": 7.24, "highest_NQR_line_MHz": 1.54}, "La2": {"Vzz_1e21_V_per_m2": -0.28, "asymmetry": 0.4, "isotope": "139La", "quadrupole_coupling_size_MHz": 1.38, "highest_NQR_line_MHz": 0.292}, "As1": {"Vzz_1e21_V_per_m2": 1.75, "asymmetry": 0.1, "Vzz_axis": "along c", "isotope": "75As", "quadrupole_coupling_size_MHz": 13.2, "highest_NQR_line_MHz": 6.6}, "As2": {"Vzz_1e21_V_per_m2": 1.78, "asymmetry": 0.11, "Vzz_axis": "along c", "isotope": "75As", "quadrupole_coupling_size_MHz": 13.4, "highest_NQR_line_MHz": 6.7}}}, "structure": {"cell": {"a": 4.336, "c": 41.684}, "sites": [["La", "6c", 0, 0, 0.1255], ["La", "6c", 0, 0, 0.375], ["As", "3a", 0, 0, 0], ["As", "6c", 0, 0, 0.2467]], "relaxed_in": "r²SCAN+rVV10", "starting_structure": "a guess, made by putting other elements into a known structure and scaling its cell"}, "ground_state": {"method": "r²SCAN+rVV10", "program": "dft", "energy_above_hull_meV_per_atom": 56, "magnetic_order": "antiferromagnetic"}, "notes_on_the_results": {"notes": ["By Löwdin's projections in the DFT code, As1's p orbital along the axis of Vzz holds 1.30 electrons, and the two across it 1.32 each on average; As2's p orbital along the axis of Vzz holds 1.30 electrons, and the two across it 1.31 each on average. These counts move charge from anions to cations, so they compare only between sites with like neighbours, and to about 0.03 electron. In our tests an imbalance of under 0.2 electron followed the gradient poorly.", "At La1 and La2, a coarser mesh of k-points may change the gradient by up to a quarter, or by 0.04 × 10²¹ V/m² where it is small.", "The remaining notes are on the crystal's structure and ground state.", "Another structure of this formula, one from the Materials Project in space group I-43d, lies 35 meV per atom below the crystal.", "Only some starts reach its moments, and DFT often gives such a metal moments that the real one lacks, so this one's may not be real.", "In its magnetic order, a distortion strains the crystal by up to 0.3% and shifts atoms by up to 0.01 Å, which is averaged out in the structure that is given."]}, "run_times": {"this_property": ["r²SCAN+rVV10 single point with electric field gradients (14 atoms, 450 k-points, spin-polarised): 6.0 min on 16 vCPUs (Intel Xeon).", "r²SCAN+rVV10 single point with electric field gradients on a coarser k-mesh as a check (14 atoms, 225 k-points, spin-polarised): 2.2 min on 16 vCPUs (Intel Xeon).", "r²SCAN+rVV10 single point, 2 runs (14 atoms, 256 k-points, spin-polarised): 60 to 64 s each on 16 vCPUs (AMD EPYC).", "Together these used 2.7 vCPU-hours."]}}